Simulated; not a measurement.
{"formula": "C13H14O6", "space_group": "P-1", "property": "band gap", "method": {"name": "HSE06, without phonons or spin–orbit coupling, but for the values that name the coupling", "program": "dft", "known_error": "In our tests on crystals of molecules or rare-gas atoms, HSE06's gap was 2 to 4.6 eV narrower than our G₀W₀'s and 3.8 narrower than one measured band gap, though 0.3 above one edge of absorption."}, "notes": ["Coordinates of k are in the reciprocal axes of the conventional cell."], "structure": {"cell": {"a": 4.568, "b": 9.524, "c": 13.992, "alpha": 87.2, "beta": 86.18, "gamma": 79.38}, "sites": [["C", "2i", 0.0416, 0.0199, 0.1655], ["C", "2i", 0.0508, 0.3348, 0.9264], ["C", "2i", 0.0665, 0.6776, 0.4755], ["C", "2i", 0.0781, 0.902, 0.1077], ["C", "2i", 0.0821, 0.207, 0.8679], ["C", "2i", 0.1591, 0.8211, 0.4619], ["C", "2i", 0.1544, 0.9708, 0.7535], ["C", "2i", 0.2209, 0.1325, 0.1381], ["C", "2i", 0.2773, 0.1979, 0.7868], ["C", "2i", 0.2929, 0.4451, 0.2647], ["C", "2i", 0.3153, 0.0796, 0.7298], ["C", "2i", 0.3582, 0.3461, 0.1823], ["C", "2i", 0.4682, 0.9364, 0.3548], ["H", "2i", 0.0296, 0.0933, 0.5509], ["H", "2i", 0.0422, 0.348, 0.5869], ["H", "2i", 0.0913, 0.3197, 0.4623], ["H", "2i", 0.0544, 0.4881, 0.2734], ["H", "2i", 0.1665, 0.5672, 0.9672], ["H", "2i", 0.1825, 0.8797, 0.7083], ["H", "2i", 0.2329, 0.8958, 0.0453], ["H", "2i", 0.2579, 0.5929, 0.4881], ["H", "2i", 0.2699, 0.8487, 0.5233], ["H", "2i", 0.3011, 0.3999, 0.1137], ["H", "2i", 0.3658, 0.3892, 0.3313], ["H", "2i", 0.4117, 0.5339, 0.2509], ["H", "2i", 0.4024, 0.2825, 0.7694], ["H", "2i", 0.4077, 0.7051, 0.8246], ["O", "2i", 0.1526, 0.6587, 0.0026], ["O", "2i", 0.1784, 0.2363, 0.2014], ["O", "2i", 0.2029, 0.4282, 0.9072], ["O", "2i", 0.3699, 0.815, 0.3791], ["O", "2i", 0.3885, 0.1302, 0.0672], ["O", "2i", 0.389, 0.0471, 0.3964]], "relaxed_in": "r²SCAN+rVV10", "starting_structure": "a measured one from the Crystallography Open Database"}, "values": {"band_gap_eV": 4.4, "gap_type": "indirect, but nearly direct", "valence_top_at": "zone-boundary point k = (0.5, 0, 0.5)", "conduction_bottom_at": "Γ", "least_direct_gap_eV": 4.41, "least_direct_gap_at": "zone-boundary point k = (0.5, 0.5, 0)", "band_gap_with_spin_orbit_eV": 4.4}, "ground_state": {"method": "r²SCAN+rVV10", "program": "dft", "energy_above_hull_meV_per_atom": 177, "band_gap_eV": 3.59, "magnetic_order": "none"}, "notes_on_the_results": {"notes": ["Spin–orbit coupling doesn't change the gap in r²SCAN on this structure, and so is taken not to change HSE06's.", "In r²SCAN the coupling makes the gap indirect.", "The remaining notes are on the crystal's structure and ground state.", "Its volume ends 6% smaller than in the measured structure from which it began. The calculation leaves out thermal and zero-point expansion."]}, "run_times": {"this_property": ["HSE06 single point with band energies (66 atoms, 8 k-points, bands at 5 k-points): 16 s on 16 vCPUs (AMD EPYC).", "r²SCAN single point, 2 runs (66 atoms): 12 s (16 k-points) and 37 s (64 k-points) on 16 vCPUs (Intel Xeon).", "r²SCAN single point with band energies, 2 runs (66 atoms, 16 k-points): 9 s (bands at 51 k-points) and 36 s (bands at 70 k-points) on 16 vCPUs.", "r²SCAN+SOC single point with band energies (66 atoms, 16 k-points, with a search for the band edges over many further k-points): 12 s on 16 vCPUs (AMD EPYC).", "Together these used 33 vCPU-minutes.", "Of these, the runs added for a study of the band edges with spin–orbit coupling (methods run: r²SCAN, r²SCAN+SOC) used 28 vCPU-minutes.", "A calculation may also rest on runs that weren't added for it."]}}